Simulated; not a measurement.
{"formula": "Cs2AgVS4", "space_group": "Fddd", "property": "lattice thermal conductivity", "of": {"temperature_K": 600}, "method": {"name": "the phonons' Boltzmann equation with three-phonon, four-phonon and isotope scattering, and wave-like tunnelling between branches, on forces from r²SCAN+rVV10", "program": "The DFT code, phono3py 4.13 and FourPhonon 1.3, with our own scripts for the force constants", "known_error": "In our tests near 300 K, some in PBEsol, crystals that were too anharmonic for this method or had imaginary modes came out at 0.3 to 4 times the measured value."}, "notes": ["Wavevectors q are in the reciprocal axes of the conventional cell.", "The remaining notes are on the crystal's structure and ground state.", "r²SCAN+rVV10 puts Cu's and Ag's filled d levels too high, so such a compound's gap is typically 0.6 to 1.1 eV too narrow, and can close."], "caution": "Some of these results are doubtful; see the notes after them.", "structure": {"origin_choice": 2, "cell": {"a": 5.812, "b": 13.916, "c": 23.981}, "sites": [["Cs", "16g", 0.125, 0.125, 0.4448], ["Ag", "8a", 0.125, 0.125, 0.125], ["V", "8b", 0.125, 0.125, 0.625], ["S", "32h", 0.0799, 0.2823, 0.9283]], "relaxed_in": "r²SCAN+rVV10", "starting_structure": "a measured one from the Crystallography Open Database"}, "values": {"conductivity_W_per_m_K": null}, "ground_state": {"method": "r²SCAN+rVV10", "program": "dft", "energy_above_hull_meV_per_atom": 0, "magnetic_order": "none"}, "notes_on_the_results": {"notes": ["The conductivity isn't settled, since at 600 K the calculated widths of its phonons are on average 14.9% of their frequencies, and we trust this perturbation theory only up to 8%. Without four-phonon scattering, whose calculated rates are unsure once they are so high, the mean width would be 8.8%. The fitted force constants give no imaginary phonon.", "The solution itself came to 0.29 W/(m K), as a mean over directions. That and the figures below may be far off, and count as no values. In our tests, crystals that were too anharmonic mostly came out at 0.4 to 0.9 times their measured conductivities, but CuI at 4 times. The force constants were fitted to the forces in 86 randomly displaced supercells, with Born charges found by perturbation theory with r²SCAN.", "By direction, the solution came to 0.38 W/(m K) along a, 0.24 along b and 0.24 along c.", "The heat capacity is 1.33 MJ/(m³ K). In displacements as large as classical thermal motion's, the cubic forces are 29% of the harmonic ones. The strongest bonds set that figure, which says little of a loosely held atom. Over all the modes, most of which carry little heat, the phonons' widths are on average 14.9% of their frequencies, and would be 8.8% without four-phonon scattering. Four-phonon collisions make 41% of the scattering of those that carry the heat.", "Half of the heat is carried by phonons below 27 cm⁻¹, and nine tenths below 98, in a spectrum that reaches 478 and whose widest gap runs from 294 to 402. Half is carried by free paths of over 2.0 nm, in modes that hold 1.3% of the heat capacity. Half is carried by phonons that are faster than 1.4 km/s, and half by those that live longer than 1.6 ps. These medians follow whichever modes still carry the heat, so more scattering can raise them.", "By frequency, in steps of 20 cm⁻¹ from zero, the shares of the heat are 33, 32, 12, 4, 12 and 3%, with 4% above 120. By branch, counted from the lowest at each wavevector, the first 6 carry 23, 13, 7, 15, 5 and 1%, and the other 42 together 35%.", "These are the 8 modes with the largest shares of the heat on this mesh of 540 wavevectors, each with its number of equivalent wavevectors, its frequency, speed and lifetime, and their joint share: branch 4 at q = (1/9, 0, 0), ×2, 24 cm⁻¹, 3.4 km/s, 6.1 ps, 3.9%; branch 2 at q = (1/9, 1/5, 1/3), ×8, 16 cm⁻¹, 1.7 km/s, 7.0 ps, 2.9%; branch 4 at q = (1/9, 1/5, 0), ×4, 27 cm⁻¹, 3.0 km/s, 3.9 ps, 2.9%; branch 3 at q = (0, 0, 1/3), ×2, 12 cm⁻¹, 2.6 km/s, 11 ps, 2.9%; branch 1 at q = (1/9, 1/5, 0), ×4, 10 cm⁻¹, 1.4 km/s, 15 ps, 2.5%; branch 1 at q = (1/9, 0, 1/3), ×4, 13 cm⁻¹, 2.1 km/s, 6.8 ps, 2.5%; branch 1 at q = (1/9, 0, 0), ×2, 7 cm⁻¹, 1.3 km/s, 22 ps, 2.0%; branch 1 at q = (0, 1/5, 1/3), ×4, 9 cm⁻¹, 1.3 km/s, 16 ps, 2.0%. The modes nearest Γ also stand for the longer waves that the mesh misses, so their shares, and those of the lowest frequencies, depend on the mesh. The four-phonon rates are sampled at random, so the lifetime and share of a mode that is scattered mostly that way can be far off.", "It would be 47% higher without four-phonon scattering, the same with one isotope of each element, and 1% higher by relaxation times. Tunnelling between modes gives 56% of it, or 0.16 W/(m K), which is left out of the shares of the heat above. Our own correction for the longest sound waves, which phono3py's mesh samples poorly, gives 5% of the conductivity. In grains of 100 nm, whose walls scatter every phonon, it is 0.28 W/(m K), or 97% as much. That includes 0.16 W/(m K) of tunnelling, which was calculated again with the walls' scattering added to the modes' widths. Of the heat in those grains, tunnelling aside, half is carried below 27 cm⁻¹ and nine tenths below 99, and the lowest three branches carry 41%. With tunnelling, the conductivity within such a grain is 0.37 W/(m K) along a, 0.24 along b and 0.24 along c. Tunnelling isn't calculated again for the mean values without four-phonon scattering and with one isotope of each element, but is held at 0.16 W/(m K).", "By the fitted force constants, the lowest optical mode at Γ is 10 cm⁻¹, with 78% of its kinetic energy on Cs and 16% on S; and the lowest mode of the waves that double the cell, at the zone-boundary point q = (0, 0, 1), is 9 cm⁻¹, with 50% of its kinetic energy on Cs, 23% on S and 18% on Ag. Under 40 cm⁻¹ the fit can be off by tens of cm⁻¹, and can hide a weak instability. A mode can be low because its atoms are heavy, so these shares needn't show which atom is held most loosely.", "At 600 K its phonons are strongly damped. Heat then also shifts their frequencies, which is left out, and can change the value by a third or more.", "In its harmonic spectrum, by frozen waves, a mode at Γ or on the zone's boundary is too soft, beside the calculation's noise, to be sure of its frequency or that it's real."]}, "run_times": {"this_property": ["Drawing of randomly displaced supercells: 2 s on 4 vCPUs (AMD EPYC).", "r²SCAN+rVV10 single point, 90 runs: from 10 s (48 atoms, 6 k-points) to 58 s (80 atoms, 12 k-points) on 16 vCPUs (AMD EPYC), summing to 31 min.", "r²SCAN DFPT permittivity and Born charges with their ground state (16 atoms, 40 k-points, further k-points of its own for the field's response): 18 s on 16 vCPUs (Intel Xeon).", "phono3py and FourPhonon, phonon Boltzmann transport with three-phonon scattering and randomly sampled four-phonon processes, after a fit of force constants to given forces (16 atoms, 540 three-phonon q-points): 5.5 min on 16 vCPUs (AMD EPYC).", "Together these used 9.9 vCPU-hours."]}}